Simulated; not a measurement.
{"formula": "Li5La5Si4N12", "space_group": "P-4b2", "property": "point defect", "of": {"defect": "Li on Si's site"}, "method": {"name": "r²SCAN supercell at one k-point, searched from several starting structures in PBEsol, corrected for its size, and set against HSE06's band edges", "program": "VASP 6.6.1, with our DFT code for the band edges and the permittivity, and pydefect 0.10.1 for the correction"}, "notes": ["Charges from +1 to −3 were calculated, in a supercell of 104 atoms whose images lie 11.2 Å apart. There, at one mean-value k-point, away from Γ, VASP relaxed 20 defect structures with PBEsol, and then, with r²SCAN, the best at each charge that the defect held. A relaxation stops, often at its first step in the second functional, once it is predicted to gain under 4 meV more in the first or 8 meV in the second, and that gain is counted. One that runs out of steps may have up to 50 meV left. The size correction (after Kumagai and Oba) uses a static permittivity of 17.3 to 18.5 by axis.", "This Li has no valence electron left to give once the defect's charge is −3, so at −1 and +1 the further holes are on the host's atoms. Only the nearest neighbours are listed, so longer bonds may be left out.", "The remaining notes are on the crystal's structure and ground state.", "The gap in r²SCAN is typically 20 to 30% too narrow, by our tests."], "caution": "Some of these results are doubtful; see the notes after them.", "values": {"stable_charges": null, "transition_levels": null, "formation_energy_with_fermi_level_at_valence_band_top_eV": null, "formation_energy_with_fermi_level_in_mid_gap_eV": null}, "structure": {"cell": {"a": 11.043, "c": 5.586}, "sites": [["Li", "2c", 0, 0.5, 0], ["Li", "8i", 0.1153, 0.293, 0.1443], ["La", "2d", 0, 0.5, 0.5], ["La", "8i", 0.1178, 0.8773, 0.2672], ["Si", "8i", 0.1105, 0.7323, 0.7628], ["N", "4g", 0.2128, 0.7128, 0], ["N", "4h", 0.1722, 0.6722, 0.5], ["N", "8i", 0.0301, 0.3325, 0.8051], ["N", "8i", 0.1062, 0.8909, 0.734]], "relaxed_in": "r²SCAN", "starting_structure": "a calculated one from the Materials Project"}, "ground_state": {"method": "r²SCAN", "program": "our DFT code", "energy_above_hull_meV_per_atom": 0, "magnetic_order": "none"}, "notes_on_the_results": {"notes": ["The band edges are HSE06's, by our DFT code, 3.5 eV apart. Aligned by the mean electrostatic potential, HSE06's valence-band top lies 0.54 eV below r²SCAN's, and its conduction-band bottom 0.11 eV above r²SCAN's, whose gap is 2.89 eV with the supercell's settings. Unless it is said below, a deep level stays put while those edges move, so its depth changes by that edge's shift.", "The defect's levels aren't settled, since at a charge of +1 a run didn't finish or didn't settle.", "The study goes on without counting those runs of the defect, so none of the numbers below is settled. As the Fermi level rises through the gap, the defect's charge goes from +1 to 0, then −1, then −3. (+1/0) lies 0.96 eV above the valence-band top and 2.58 eV below the conduction-band bottom. (0/−1) lies 1.48 eV above the valence-band top and 2.05 eV below the conduction-band bottom. (−1/−3) lies 1.64 eV above the valence-band top and 1.90 eV below the conduction-band bottom. It takes more than one electron at once, but there the charge −2 lies 0.00 eV higher, so near that a negative U isn't shown.", "At a charge of −3, it has 4 N at 1.92 to 2.06 Å, where Si had 4 N at 1.73 to 1.76 Å. At a charge of −1, it has 4 N at 1.86 to 1.96 Å, where Si had 4 N at 1.73 to 1.76 Å, and one N atom has moved 1.9 Å off its site, and two N have formed a bond of 1.52 Å. At a charge of 0, with one unpaired electron and 64% of the atoms' spin on two N, it has 4 N at 1.84 to 1.94 Å, where Si had 4 N at 1.73 to 1.76 Å, and one N atom has moved 1.9 Å off its site, and two N have formed a bond of 1.41 Å. At a charge of +1, it has 4 N at 1.82 to 1.97 Å, where Si had 4 N at 1.73 to 1.76 Å, and one N atom has moved 2.0 Å off its site, and two N have formed a bond of 1.33 Å.", "Formation energy, not settled: 3.28 eV with the Fermi level in mid-gap (2.88 eV at the valence-band top and −2.02 eV at the conduction-band bottom), under the conditions of growth that favour the defect most, with chemical potentials, counted from the elements at 0 K, of −0.42 eV for Li and −2.89 eV for Si, in equilibrium with N₂ gas at 1000 K and 1 bar, solid LaN from our own calculations and solid Li₅SiN₃ from our own calculations. Under the conditions that favour it least, it costs 2.36 eV more. Where the energy is below zero, the defect would form until it had moved the Fermi level.", "At a charge of −1 the defect can capture an electron from the conduction-band bottom, which frees 1.90 eV. Its luminescence isn't settled, since its levels aren't, so these numbers are only for information. The atoms then rearrange, by 9.7 amu^½ Å in mass-weighted distance, and give 1.97 eV to phonons, which is more than that, so it gives off no light. Of that relaxation, 0.12 eV is the correction for the cell's size, mostly for the ions' polarisation beyond it. The motion and its forces are only those within the cell. An atom moves by 1.5 Å or more, so that distance is too long if a like site lies nearer. By the forces that set off that motion, the phonons' mean energy is 23 meV, and so the Huang–Rhys factor is 87. The two states' parabolas cross 0.00 eV up, which is the classical barrier to capture without light. Any error in HSE06's gap passes into these energies. This capture is at the level (−1/−2), 1.64 eV above the valence-band top and 1.90 eV below the conduction-band bottom. That isn't among the levels above, since the state at a charge of −2 misses being stable by 0.00 eV where it comes nearest. In that state, with one unpaired electron and 48% of the atoms' spin on one N, it has 4 N at 1.89 to 2.09 Å, where Si had 4 N at 1.73 to 1.76 Å.", "At a charge of +1 at least one starting structure didn't settle, or rearranged the whole cell, and is left out. Much of the conduction-band bottom lies on La, whose 4f levels r²SCAN misplaces, so the defect's levels are less sure than usual."], "on_the_method": {"known_error": "This sort of defect wasn't checked systematically, but donors' levels deeper than 0.1 eV were 0.4 eV from measured ones on average, and anion vacancies' 0.6 eV; formation energies were 0.5 eV off for Schottky and Frenkel pairs, nearly all in halides, and a like calculation of neutral oxygen vacancies was 0.8 eV off."}}, "run_times": {"this_property": ["Our DFT code, r²SCAN single point (52 atoms, 12 k-points): 20 s on 4 vCPUs (Intel Xeon).", "Our DFT code, HSE06 single point with band energies (52 atoms, 12 k-points, bands at 2 k-points): 3.7 min on 32 vCPUs (Intel Xeon).", "Our DFT code, r²SCAN single point with band energies (52 atoms, 32 k-points, bands at 4 k-points): 20 s on 16 vCPUs (Intel Xeon).", "Our DFT code, r²SCAN DFPT Γ-point phonons, permittivity and Born charges with their ground state (52 atoms, 24 k-points, further k-points of its own for the field's response): 1.8 min on 16 vCPUs (AMD EPYC).", "pydefect, finite-size charge corrections, 28 runs: 2 to 6 s each on 4 vCPUs (AMD EPYC), summing to 86 s.", "Its runs, timed or not, include those on the perfect crystal, and any on an element, but not those behind its hull of competing phases."]}}